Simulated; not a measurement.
{"formula": "Ca4AgIn3", "space_group": "P4/mmm", "property": "optical response and colour of a metal", "method": {"name": "r²SCAN", "program": "dft", "known_error": "In our tests on 21 metals, its reflectance near 633 nm missed the measured one by 4 percentage points in the median, but by 19 to 28 in copper, TiN and AuAl₂, and in an earlier test by 38 in VN."}, "notes": ["The spectrum is that of independent particles, without local fields or spin–orbit coupling. The free electrons' damping isn't calculated, but taken as 0.1 eV. The transitions between bands are smeared by 0.1 eV, and their lifetimes, which would smooth peaks and dips, are left out.", "A reflectance is a flat surface's at normal incidence, and the colour is that of its mirror reflection in daylight. They and ε are means over polarisations. The film is free-standing and has that mean ε, and the sunlight is AM1.5G. The sphere is far smaller than the wavelength, and a value for a range is a mean over photon energy.", "The lowest plasmon is taken as the first energy at which ε₁ rises through zero with an ε₂ under 2, or under 5 if that zero is sharp. The strongest peak of energy loss can lie far higher. Over 8 eV ε₁ often grazes zero, so the plasmon can be many eV wide, and another zero could have counted. Its energy hasn't been tested against measurement."], "values": {"unscreened_plasma_energy_of_free_electrons_eV": 5.62, "least_unscreened_plasma_energy_over_polarisations_eV": 5.05, "polarisation_of_plasmon_and_onset": "across c", "lowest_plasmon_eV": 10.57, "interband_onset_eV": null, "reflectance_percent": {"450 nm": 51, "550 nm": 55, "633 nm": 67, "650 nm": 68}, "permittivity_at_633_nm": {"ε1": -9.1, "ε2": 9.2}, "interband_ε2": {"0.5 eV": 49, "0.75 eV": 24, "1 eV": 14, "1.25 eV": 13, "1.5 eV": 15, "2 eV": 8.4, "3 eV": 7.3, "5 eV": 3.9}, "plasmonic_quality_−ε1/ε2_at_633_nm": 0.98, "colour_CIELAB": {"L*": 80, "a*": 8, "b*": 6, "C*": 10}, "sunlight_absorbed_by_an_opaque_piece_percent": 31, "daylight_through_a_10_nm_film_percent": 44, "width_of_hyperbolic_range_eV": 0.0, "absorption_of_a_small_sphere_in_water_um2_per_um3": {"400 to 700 nm": 30, "700 to 1350 nm": 5.7}, "mean_interband_ε2_from_800_to_2500_nm": 20}, "structure": {"cell": {"a": 3.76, "c": 15.553}, "sites": [["Ca", "2g", 0, 0, 0.1174], ["Ca", "2g", 0, 0, 0.3742], ["Ag", "1c", 0.5, 0.5, 0], ["In", "1d", 0.5, 0.5, 0.5], ["In", "2h", 0.5, 0.5, 0.2464]], "relaxed_in": "r²SCAN", "starting_structure": "a calculated one from the Alexandria database"}, "ground_state": {"method": "r²SCAN", "program": "dft", "energy_above_hull_meV_per_atom": 16, "magnetic_order": "none"}, "notes_on_the_results": {"notes": ["The free electrons' plasma energy is 5.62 eV (5.9 across c and 5.1 along c). The plasmon is given for light polarised across c, where the crystal conducts best. With the transitions between bands, the lowest plasmon lies at 10.57 eV, where that polarisation's ε₁ rises through zero and ε₂, with the free electrons' part, is 0.40.", "Up to 8 eV, the mean ε₂ of the transitions between bands has a local peak of 2.8 at 7.3 eV. For light polarised across c, the ε₂ of the transitions between bands is already over 1 at 0.3 eV, the lowest energy that is looked at, so no onset is given. A clear window, in which it stays under 1 just above the plasmon, is looked for only where the plasmon lies under 5 eV.", "At 633 nm, depending on the polarisation, it reflects 70% across c and 62% along c, a contrast of 8 points.", "The absorption of a small sphere of it in water has no strong, clear peak between 0.5 and 5 eV, but rises to 115 μm² per μm³ by 5 eV. The sphere's plasmon needs ε₁ near −3.5 and a small ε₂."]}, "run_times": {"this_property": ["r²SCAN single point with independent-particle optics (8 atoms, 256 k-points, 128-point k-mesh for the optics, 133 bands, k·p interpolation between the k-points): 45 s on 4 vCPUs (AMD EPYC)."]}}